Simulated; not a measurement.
{"material": "amorphous Co₆₁Cr₂₆Zr₁₃", "nominal_atomic_percent": {"Co": 61.0, "Cr": 26.0, "Zr": 13.0}, "how_its_cells_were_made": "The learned potential PET-OMat-S 1.0 cooled 4 melts of about 100 atoms (starting temperature 1600 to 1800 K) at 13 to 14 K/ps, with its pressure corrected to DFT's, to 45% of their starting temperature, and then to 300 K in a few ps. VASP, in r²SCAN at one k-point, with collinear spin from a ferromagnetic start, then relaxed each glass's atoms and volume at 0 K. So fast a quench leaves more disorder than a real glass has, and the composition may really crystallise or unmix.", "cell": "Number 3 of 4. One cell's values scatter about the glass's.", "atoms_in_the_cell": {"Co": 60, "Cr": 26, "Zr": 13}, "structure": {"method": "A learned potential's quench, relaxed in r²SCAN by VASP.", "cubic_cell_side_angstrom": 10.862, "positions_angstrom": {"Co": [[5.9, 4.76, 10.22], [9.77, 1.98, 2.68], [4.14, 5.5, 5.04], [3.49, 6.4, 7.22], [0.73, 2.45, 1.43], [1.87, 8.82, 7.21], [9.98, 5.61, 7.98], [10.39, 8.15, 7.08], [3.76, 5.0, 9.44], [3.53, 10.85, 3.26], [5.32, 9.47, 3.38], [10.04, 5.95, 5.43], [4.19, 0.37, 0.2], [9.82, 2.06, 5.57], [0.2, 3.97, 6.64], [1.17, 1.38, 10.05], [6.88, 7.5, 10.63], [8.92, 9.13, 0.55], [9.03, 6.67, 1.26], [5.02, 9.38, 9.8], [7.58, 2.7, 1.64], [8.24, 6.93, 4.0], [0.82, 7.53, 9.02], [9.6, 8.66, 2.79], [0.35, 3.57, 4.03], [9.73, 4.25, 1.54], [7.19, 2.43, 6.17], [6.73, 8.35, 8.27], [6.22, 9.72, 0.91], [1.61, 5.62, 4.5], [1.68, 7.34, 2.75], [1.43, 9.61, 2.93], [1.29, 2.02, 5.81], [2.36, 6.22, 0.31], [5.7, 0.76, 2.24], [8.01, 4.83, 6.34], [1.3, 1.32, 3.38], [3.39, 2.1, 1.99], [5.47, 7.05, 3.47], [2.69, 3.6, 3.7], [3.31, 1.64, 4.78], [0.03, 5.56, 10.66], [3.99, 10.34, 5.9], [10.85, 1.75, 7.89], [5.75, 6.61, 6.57], [8.51, 9.5, 7.47], [10.6, 10.59, 6.55], [4.8, 6.66, 0.5], [4.18, 1.98, 6.79], [4.42, 8.66, 7.46], [10.83, 3.65, 9.29], [8.61, 0.97, 8.02], [6.51, 0.91, 10.54], [6.52, 5.48, 4.71], [7.77, 1.53, 3.78], [2.15, 9.63, 10.16], [7.62, 10.03, 3.6], [9.04, 8.87, 5.2], [8.61, 4.71, 10.33], [2.08, 2.87, 8.2]], "Cr": [[2.69, 4.06, 6.25], [7.29, 5.68, 8.51], [3.12, 7.67, 9.39], [7.17, 8.11, 2.17], [5.76, 0.65, 4.9], [5.21, 6.81, 9.0], [2.06, 3.62, 10.65], [5.48, 2.76, 0.73], [4.22, 2.39, 9.47], [0.42, 8.18, 4.75], [10.46, 6.15, 3.08], [10.12, 10.77, 4.02], [1.31, 4.79, 1.95], [1.19, 6.47, 6.64], [7.02, 2.88, 9.22], [8.25, 7.13, 6.68], [1.68, 10.46, 5.18], [8.14, 0.28, 1.6], [4.01, 4.4, 1.14], [3.54, 5.92, 2.77], [1.61, 5.29, 8.62], [2.04, 0.32, 1.14], [8.22, 0.24, 5.75], [7.72, 10.0, 9.76], [10.67, 10.77, 1.32], [8.86, 3.36, 7.9]], "Zr": [[9.36, 1.99, 10.62], [6.37, 8.8, 5.59], [2.75, 0.26, 8.16], [8.61, 3.97, 4.01], [10.65, 10.15, 9.17], [3.28, 8.03, 4.84], [5.33, 4.14, 7.27], [9.15, 7.41, 9.48], [5.36, 3.25, 3.79], [3.69, 8.72, 1.44], [5.97, 0.38, 7.82], [6.86, 5.32, 1.73], [0.5, 8.07, 0.71]]}}, "density": {"method": "The volume that VASP's r²SCAN gave after the learned potential's quench.", "known_error": "Against 31 measured amorphous metals it was 3% high on average, and its root-mean-square error in a change was 9%.", "g_per_cm3": 7.87}}